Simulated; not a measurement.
{"formula": "Ta3RuPt2", "space_group": "Pmma", "property": "electric field gradients and quadrupole couplings", "method": {"name": "r²SCAN", "program": "dft", "known_error": "These runs use's own PAW data, which differ from the ground state's."}, "notes": ["The gradients are for atoms at rest. Vzz is the tensor's principal value of largest size. A coupling is the size of eQVzz/h, for the isotope's tabulated quadrupole moment Q (Stone, IAEA, INDC(NDS)-0833, 2021). A site's number counts its element's sites in the structure's order.", "Spin–orbit coupling is left out, which can move the gradients at and beside Ta and Pt. In our tests it moved some heavy elements' by next to nothing, and Bi's in Bi₂Se₃ by over half.", "We haven't compared a gradient at Pt with measurement, so the known error doesn't cover it."], "caution": "Some of these results are doubtful; see the notes after them.", "structure": {"cell": {"a": 13.797, "b": 2.847, "c": 4.9}, "sites": [["Ta", "2e", 0.25, 0, 0.0353], ["Ta", "4i", 0.0896, 0, 0.6611], ["Ru", "2f", 0.25, 0.5, 0.5262], ["Pt", "4j", 0.0807, 0.5, 0.1665]], "relaxed_in": "r²SCAN", "starting_structure": "a calculated one from the Open Quantum Materials Database"}, "values": {"sites": {"Ta1": {"Vzz_1e21_V_per_m2": 4.11, "asymmetry": 0.23, "isotope": "181Ta", "quadrupole_coupling_size_MHz": 315, "highest_NQR_line_MHz": 67.1}, "Ta2": {"Vzz_1e21_V_per_m2": 6.78, "asymmetry": 0.63, "isotope": "181Ta", "quadrupole_coupling_size_MHz": 520, "highest_NQR_line_MHz": 107}, "Ru": {"Vzz_1e21_V_per_m2": -6.23, "asymmetry": 0.12, "isotope": "101Ru", "quadrupole_coupling_size_MHz": 69.3, "highest_NQR_line_MHz": 20.7}, "Pt": {"Vzz_1e21_V_per_m2": 15.6, "asymmetry": 0.63, "Vzz_axis": "along b (towards a neighbouring Pt)"}}}, "ground_state": {"method": "r²SCAN", "program": "dft", "energy_above_hull_meV_per_atom": 70, "magnetic_order": "none"}, "notes_on_the_results": {"notes": ["By Löwdin's projections in the DFT code, Pt's d orbitals hold 8.82 electrons, and dxy + dx²−y² − (dxz + dyz)/2 − dz² is +0.02, with z along the axis of Vzz. These counts move charge from anions to cations, so they compare only between sites with like neighbours, and to about 0.03 electron. A positive imbalance makes Vzz more positive, but uneven p orbitals, which aren't counted, often outweigh it.", "The gradient at Pt is what is left of large parts that cancel.", "At Ta1, Ta2 and Ru, a coarser mesh of k-points may change the gradient by up to a quarter, or by 0.04 × 10²¹ V/m² where it is small."]}, "run_times": {"this_property": ["r²SCAN single point with electric field gradients (12 atoms, 968 k-points): 4.1 min on 4 vCPUs (Intel Xeon).", "r²SCAN single point with electric field gradients on a coarser k-mesh as a check (12 atoms, 480 k-points): 2.2 min on 4 vCPUs (Intel Xeon).", "r²SCAN single point (12 atoms, 480 k-points): 17 s on 16 vCPUs (AMD EPYC).", "Together these used 30 vCPU-minutes."]}}